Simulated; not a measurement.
{"formula": "ScZrB4", "space_group": "P6/mmm", "property": "orbital make-up of the electronic states", "method": {"name": "r²SCAN, with Löwdin's projections of the states", "program": "our DFT code", "known_error": "In our tests on 61 crystals, our DFT code and VASP agreed within 0.05 eV on a centre and 1 point on a share nine times in ten, but another choice of orbitals often changes a share by 10 to 60% of itself, and typically moves a centre by 0.1 eV, or by 0.3 for an early metal's d and 0.7 for a metal's p."}, "notes": ["Our DFT code projects the states on free atoms' orbitals, made orthogonal by Löwdin's method, and our own script averages over energy, so counts and shares are approximate.", "A shell's centre is the mean energy of the middle 80% of its filled states, over all its element's atoms, and its marks are the means around their 10% and 90% points. Its count includes its share of the bonds, so a formally empty shell has one too.", "Energies are from the Fermi level, and states are counted down to −17 eV. A shell may have gaps between its marks, so its centre is a mean and needn't be a level. Weight in a distant band can pull a mark far out, and the centre too.", "Densities of states are of both spins, and are converged to about 5%, except beside narrow peaks and in dips. Those at the Fermi level are averaged over about 0.1 eV, so beside a steep edge they take in its tail.", "The rest of the states lies in shells that aren't named, such as most elements' outer s, or in no orbital, as between the atoms. Most metals' empty p shells aren't projected on, so their neighbours' counts and shares take in part of that weight.", "The d shell of Sc is wide enough to take in part of the neighbours' states, so its weight in the filled states and at the Fermi level can be too high."], "caution": "The crystal's structure or ground state is in some doubt; see the notes after the results.", "values": {"filled_shells": {"Sc 3d": {"electrons_per_atom": 1.8, "centre_eV": -2.48, "lower_mark_eV": -7.9, "upper_mark_eV": -0.3}, "Zr 4d": {"electrons_per_atom": 2.9, "centre_eV": -3.09, "lower_mark_eV": -8.4, "upper_mark_eV": -0.6}, "B 2p": {"electrons_per_atom": 2.5, "centre_eV": -3.86, "lower_mark_eV": -8.4, "upper_mark_eV": -1.5}}, "states_at_the_fermi_level_per_eV_per_atom": 0.24, "mean_states_per_eV_per_atom_in_ranges_from_the_fermi_level": {"−1.5 to 0 eV": 0.26, "−0.3 to 0 eV": 0.24, "0 to 0.3 eV": 0.22, "0 to 1.5 eV": 0.13}, "shares_at_the_fermi_level_percent": {"Sc 3d": 38, "Zr 4d": 34, "B 2p": 24, "the rest": 4}, "states_at_the_fermi_level_per_eV_per_atom_of_its_element": {"Sc 3d": 0.53, "Zr 4d": 0.48, "B 2p": 0.086}}, "structure": {"cell": {"a": 3.152, "c": 7.095}, "sites": [["Sc", "1a", 0, 0, 0], ["Zr", "1b", 0, 0, 0.5], ["B", "4h", "1/3", "2/3", 0.2483]], "relaxed_in": "r²SCAN", "starting_structure": "a calculated one, made by putting other elements into a structure from the Materials Project or the Crystallography Open Database and relaxing it with the learned potential PET-OMat"}, "ground_state": {"method": "r²SCAN", "program": "our DFT code", "energy_above_hull_meV_per_atom": 8, "magnetic_order": "none"}, "notes_on_the_results": {"notes": ["Within 1.5 eV of the Fermi level the density of states, per eV and atom and averaged over about 0.1 eV, is highest (0.33) at the lower end of that range. Within 1.5 eV of the Fermi level it is lowest (0.047) at +1.00 eV.", "The remaining notes are on the crystal's structure and ground state.", "Another structure of this formula, one from OQMD in space group Immm, lies 6 meV per atom below the crystal."]}, "run_times": {"this_property": ["Our DFT code, r²SCAN single point with density of states (6 atoms, 845 k-points, 5,760-point k-mesh for the density of states): 14 s on 4 vCPUs (AMD EPYC)."]}}